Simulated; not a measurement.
{"material": "amorphous SiO₂/largely crystalline HfO₂ with an oxide layer of 50% Pr and 50% Ti, at 3.6×10¹⁴ cations/cm²", "family": "thinner and thicker dipole layers between amorphous silica and largely crystalline hafnia", "design": {"dopant": "Pr", "codopant": "Ti", "share": 50, "cations": 4}, "added_cations_1e14_per_cm2": {"Pr": 1.81, "Ti": 1.81}, "method": "Learned potentials made this structure. NEP89 quenched the two films, and PET-MAD relaxed them, and then, with every mass set to 25 u, melted the middle of the stack at 5000 K, held it at 3200 K for 4.5 ps, cooled it to 1400 K in 9 ps and then to 100 K, and relaxed it. r²SCAN in our DFT code at 500 eV (PAW, Γ point, dipole correction) then relaxed it for up to 12 steps, towards 0.12 eV/Å. Atoms tagged 0 stayed where the potentials put them, and those tagged 2 moved as one body. The undoped stacks' and crystalline oxides' values were calculated beforehand in our DFT code, with the same PAW files. A threshold shift is the vacuum step of a blank, which is the same stack with a layer of HfO₂, less this stack's. The learned potential is poor for open 4f shells, so it melted La in place of Pr, and only the DFT relaxation tells the two apart. There Pr is trivalent, with its 4f electrons held in the core, so their levels are left out of the gap. The blank's layer has as many cations as this one. What HSE06 adds to the blank is taken from a blank with eight. No cell was tested for whether bonds still join the silica to the hafnia.", "check_against_measurements": "At this dose the method failed its check. With La, Al and Y, mean shifts from the blank were 0.165 V off, where predicting no shift gives 0.166, though the three came out in the measured order. From the stack with no layer, which wasn't the check's zero, they were 0.05 V off. The measured values were interpolated or scaled from other doses, and the other elements and quantities are unchecked at this one. No measured shift was compared for Pr. Measured with Ti alone, in other stacks: about +0.25 V for 1 nm of its oxide (Maeng et al., Applied Physics Letters 96, 082905, 2010).", "limits": "There is no silicon channel, gate metal or fixed charge, and the layer was put at the interface by hand. The potentials have no explicit long-range electrostatics. PET-MAD's energies favour large dipoles more than r²SCAN's do, so it probably exaggerates differences between layers. The slab's free faces can set its gap. The melt's height is fixed by an assumed volume for each oxide, which the added thickness mostly repeats.", "note": "This is one small glass. Its step scatters from glass to glass by 0.6 to 1.2 V, depending on the layer, so only the mean of many is a prediction. A state's shares are as our DFT code divides it among the atoms, and another division would give other shares.", "caution": "Some of these results are doubtful; see the notes after them.", "zero_of_the_shifts": "The blank only adds HfO₂ to HfO₂, which should shift nothing, yet its vacuum step lies 0.21 ± 0.05 V from that of the stack with no layer, for an unknown cause. So the zero of these shifts is unsure by about that much, and those from the blank were mostly more negative than the measured ones.", "threshold_shift_of_all_cells_V": {"mean": -0.266, "standard_error": 0.067, "cells": 128, "mean_from_the_stack_with_no_layer": -0.053}, "r2SCAN": {"vacuum_step_hafnia_less_silica_eV": -2.047, "slab_gap_eV": 3.632, "highest_filled_state_shares": {"O": 0.95, "Si": 0.02, "Hf": 0.0, "Ti": 0.01, "Pr": 0.01}, "lowest_empty_state_shares": {"O": 0.22, "Si": 0.02, "Hf": 0.01, "Ti": 0.75, "Pr": 0.0}, "threshold_shift_V": 0.162, "largest_force_left_eV_per_angstrom": 0.082, "dopants": {"Pr": {"effective_coordination_number": 5.08, "oxygen_bond_angstrom": 2.412, "share_of_its_oxygens_on_Si": 0.78, "share_of_its_oxygens_on_Hf": 0.44}, "Ti": {"effective_coordination_number": 4.22, "oxygen_bond_angstrom": 1.847, "share_of_its_oxygens_on_Si": 0.56, "share_of_its_oxygens_on_Hf": 0.44}}, "Si_O_Si_bridges": 39, "oxygens_on_one_Si": 18, "O_O_bonds": 0}, "structure_from_the_learned_potentials": {"cell_angstrom": [10.5, 10.5, 29.0], "elements": "O O Si O Si Si Si O O O O Si O O O O O O O Si O Si O Si O Si Si O O Si O Si O O O O O Si O O Si O Si Si O O Si O O O O Si Si O O O Si O Si O O O O O O O O Si O Si Si O Hf O O Hf O Hf O O Hf O Hf O O O O O Hf Hf O O Hf O O O O Hf O O Hf O O O O O O O Hf Hf O O O O Hf O Hf O Hf Hf O O Hf Hf Hf O O Hf O O Hf O Hf O O O O Hf O Hf O O O O Ti O O O Pr O O O O Pr Ti", "tags": "01110001101101101001010101101101101111000100010111111011000110001001110122111111122221211221121121211211112212212122222112221121222221112211212111111111111", "positions_angstrom": [[1.367, 3.552, 9.443], [0.481, 3.729, 12.056], [6.889, 4.902, 9.944], [4.189, 4.989, 12.398], [2.68, 0.043, 7.648], [1.785, 3.06, 7.947], [7.221, 2.867, 6.332], [8.736, 7.572, 12.349], [9.328, 10.289, 11.342], [1.906, 1.447, 7.88], [6.992, 9.713, 12.142], [2.304, 8.519, 12.279], [5.672, 4.278, 9.035], [1.209, 6.675, 19.533], [5.466, 7.427, 12.74], [3.459, 10.0, 8.994], [4.417, 2.763, 13.714], [0.466, 3.497, 7.022], [2.461, 7.602, 8.974], [4.02, 1.785, 14.886], [6.526, 1.433, 5.931], [10.191, 7.31, 13.06], [8.234, 2.994, 7.684], [7.76, 10.356, 10.846], [9.153, 5.465, 6.954], [5.58, 5.827, 12.46], [7.026, 2.609, 11.608], [6.089, 9.77, 7.165], [7.368, 1.373, 10.647], [3.44, 9.378, 15.033], [8.081, 5.749, 9.272], [0.401, 10.356, 10.932], [0.729, 1.418, 10.694], [5.876, 3.805, 6.545], [1.113, 7.371, 12.218], [1.447, 9.907, 12.096], [6.139, 5.912, 10.94], [1.338, 2.905, 10.942], [10.291, 7.312, 8.267], [7.688, 7.738, 7.742], [4.943, 3.433, 7.855], [7.536, 2.356, 13.091], [8.811, 6.591, 8.075], [9.366, 3.856, 6.802], [3.839, 0.305, 6.5], [3.469, 8.408, 11.131], [5.399, 0.698, 6.897], [2.839, 2.83, 11.532], [7.531, 2.557, 16.02], [6.661, 5.275, 13.525], [10.297, 9.029, 18.142], [0.342, 4.344, 13.576], [6.298, 2.185, 16.973], [5.242, 8.067, 8.955], [9.877, 3.418, 14.501], [1.707, 4.751, 14.294], [3.756, 8.474, 9.526], [8.5, 3.417, 5.412], [6.584, 8.789, 8.332], [3.087, 8.523, 13.7], [9.96, 5.759, 13.566], [1.533, 9.385, 7.351], [3.312, 3.668, 7.645], [7.314, 9.8, 9.381], [5.427, 2.851, 11.42], [0.505, 9.265, 9.744], [5.182, 1.82, 8.087], [7.803, 8.389, 16.196], [7.716, 3.848, 10.836], [4.166, 3.372, 12.256], [1.046, 8.33, 8.53], [8.576, 9.769, 15.941], [8.378, 9.596, 22.053], [4.88, 0.532, 23.581], [4.879, 2.268, 16.191], [0.186, 9.043, 16.086], [8.254, 9.717, 19.961], [4.302, 10.16, 18.102], [6.418, 3.012, 18.392], [6.683, 8.385, 17.391], [9.966, 3.394, 19.311], [10.125, 5.464, 21.772], [1.373, 4.345, 22.057], [3.128, 0.208, 21.769], [3.126, 5.456, 21.763], [0.976, 6.962, 16.618], [10.128, 0.213, 21.761], [2.812, 1.017, 17.794], [10.136, 6.747, 18.272], [6.628, 6.932, 23.154], [1.376, 0.53, 23.582], [3.965, 6.078, 15.446], [6.948, 8.209, 19.423], [1.373, 2.972, 23.532], [3.391, 5.951, 17.875], [8.249, 4.261, 20.014], [4.872, 2.974, 23.535], [2.199, 5.414, 16.125], [3.125, 2.93, 21.575], [7.032, 7.942, 14.84], [6.539, 1.297, 19.713], [8.375, 5.784, 23.588], [0.478, 1.786, 18.498], [8.26, 6.771, 19.227], [5.424, 6.89, 19.21], [1.407, 3.682, 19.969], [10.126, 8.187, 21.575], [6.626, 8.185, 21.571], [6.546, 5.005, 19.134], [10.127, 6.934, 23.16], [4.877, 5.782, 23.577], [6.419, 5.468, 17.114], [10.128, 2.937, 21.574], [4.454, 1.464, 19.612], [3.128, 6.929, 23.15], [3.127, 8.181, 21.566], [10.128, 1.68, 23.155], [6.628, 0.213, 21.764], [6.628, 1.678, 23.159], [2.463, 1.874, 19.724], [8.624, 1.665, 19.437], [8.378, 0.53, 23.581], [1.377, 9.595, 22.053], [3.127, 1.679, 23.16], [10.052, 0.115, 19.33], [4.887, 4.51, 20.034], [8.376, 8.226, 23.527], [3.135, 6.84, 19.638], [4.876, 8.224, 23.525], [8.379, 2.972, 23.529], [4.876, 4.341, 22.056], [6.628, 5.46, 21.765], [8.377, 4.347, 22.059], [1.724, 3.617, 16.926], [8.94, 7.267, 16.5], [9.853, 4.806, 17.929], [1.379, 8.224, 23.526], [4.878, 9.595, 22.053], [5.518, 9.784, 19.759], [4.94, 6.856, 16.916], [1.379, 5.783, 23.583], [2.437, 1.873, 15.089], [6.622, 2.934, 21.578], [0.107, 0.748, 16.063], [7.094, 8.114, 12.998], [3.342, 8.61, 18.779], [4.284, 0.21, 14.585], [10.333, 8.41, 14.229], [8.865, 1.266, 14.511], [2.058, 9.609, 15.806], [6.253, 0.682, 17.697], [1.423, 0.135, 20.108], [4.405, 8.842, 16.273], [8.008, 4.912, 15.239], [1.505, 1.832, 16.638]]}, "structure_after_r2SCAN": {"cell_angstrom": [10.5, 10.5, 29.0], "elements": "O O Si O Si Si Si O O O O Si O O O O O O O Si O Si O Si O Si Si O O Si O Si O O O O O Si O O Si O Si Si O O Si O O O O Si Si O O O Si O Si O O O O O O O O Si O Si Si O Hf O O Hf O Hf O O Hf O Hf O O O O O Hf Hf O O Hf O O O O Hf O O Hf O O O O O O O Hf Hf O O O O Hf O Hf O Hf Hf O O Hf Hf Hf O O Hf O O Hf O Hf O O O O Hf O Hf O O O O Ti O O O Pr O O O O Pr Ti", "tags": "01110001101101101001010101101101101111000100010111111011000110001001110122111111122221211221121121211211112212212122222112221121222221112211212111111111111", "positions_angstrom": [[1.367, 3.552, 9.443], [0.406, 3.653, 11.989], [6.882, 4.91, 9.945], [4.128, 4.867, 12.304], [2.68, 0.043, 7.648], [1.785, 3.06, 7.947], [7.221, 2.867, 6.332], [8.666, 7.483, 12.262], [9.311, 10.212, 11.39], [1.906, 1.447, 7.88], [6.941, 9.668, 12.112], [2.23, 8.443, 12.239], [5.672, 4.278, 9.035], [1.08, 6.44, 19.4], [5.322, 7.361, 12.708], [3.459, 10.0, 8.994], [4.384, 2.612, 13.627], [0.466, 3.497, 7.022], [2.461, 7.602, 8.974], [3.938, 1.645, 14.791], [6.526, 1.433, 5.931], [10.111, 7.195, 12.971], [8.234, 2.994, 7.684], [7.76, 10.328, 10.852], [9.153, 5.465, 6.954], [5.474, 5.762, 12.425], [6.993, 2.588, 11.591], [6.089, 9.77, 7.165], [7.457, 1.366, 10.664], [3.376, 9.234, 14.988], [8.081, 5.749, 9.272], [0.374, 10.319, 10.946], [0.669, 1.37, 10.65], [5.876, 3.805, 6.545], [1.03, 7.303, 12.122], [1.412, 9.861, 12.11], [6.119, 5.922, 10.936], [1.297, 2.844, 10.906], [10.291, 7.312, 8.267], [7.688, 7.738, 7.742], [4.943, 3.433, 7.855], [7.424, 2.362, 13.1], [8.811, 6.591, 8.075], [9.366, 3.856, 6.802], [3.839, 0.305, 6.5], [3.427, 8.401, 11.123], [5.399, 0.698, 6.897], [2.788, 2.699, 11.496], [7.423, 2.39, 16.011], [6.551, 5.24, 13.496], [10.158, 8.84, 18.037], [0.234, 4.224, 13.509], [6.15, 2.013, 16.916], [5.242, 8.067, 8.955], [9.784, 3.273, 14.428], [1.61, 4.61, 14.213], [3.756, 8.474, 9.526], [8.5, 3.417, 5.412], [6.584, 8.789, 8.332], [2.973, 8.379, 13.679], [9.868, 5.649, 13.5], [1.533, 9.385, 7.351], [3.312, 3.668, 7.645], [7.314, 9.8, 9.381], [5.391, 2.744, 11.329], [0.505, 9.265, 9.744], [5.182, 1.82, 8.087], [7.715, 8.224, 16.075], [7.675, 3.855, 10.861], [4.131, 3.248, 12.18], [1.046, 8.33, 8.53], [8.517, 9.603, 15.894], [8.21, 9.378, 21.94], [4.712, 0.313, 23.468], [4.758, 2.16, 16.11], [0.135, 8.913, 15.992], [8.085, 9.546, 19.848], [4.114, 9.944, 18.027], [6.242, 2.811, 18.346], [6.604, 8.193, 17.275], [9.804, 3.206, 19.166], [9.958, 5.246, 21.659], [1.206, 4.126, 21.944], [2.96, -0.01, 21.656], [2.959, 5.237, 21.65], [0.856, 6.808, 16.513], [9.96, -0.005, 21.648], [2.692, 0.88, 17.689], [10.0, 6.563, 18.14], [6.46, 6.713, 23.041], [1.208, 0.312, 23.469], [3.864, 5.914, 15.328], [6.817, 8.008, 19.292], [1.206, 2.754, 23.418], [3.282, 5.776, 17.746], [8.098, 4.066, 19.902], [4.705, 2.755, 23.422], [2.1, 5.272, 16.03], [2.958, 2.711, 21.462], [6.93, 7.895, 14.702], [6.386, 1.056, 19.622], [8.207, 5.565, 23.475], [0.313, 1.603, 18.34], [8.136, 6.582, 19.123], [5.296, 6.703, 19.069], [1.227, 3.504, 19.86], [9.959, 7.968, 21.462], [6.459, 7.967, 21.458], [6.392, 4.807, 19.032], [9.96, 6.716, 23.047], [4.71, 5.564, 23.464], [6.314, 5.242, 17.011], [9.96, 2.719, 21.461], [4.294, 1.233, 19.547], [2.96, 6.71, 23.037], [2.96, 7.963, 21.453], [9.961, 1.462, 23.042], [6.461, -0.006, 21.651], [6.46, 1.46, 23.046], [2.309, 1.716, 19.583], [8.468, 1.476, 19.313], [8.211, 0.312, 23.468], [1.209, 9.377, 21.94], [2.96, 1.46, 23.046], [9.893, -0.057, 19.213], [4.684, 4.375, 19.919], [8.209, 8.007, 23.414], [3.008, 6.591, 19.535], [4.709, 8.005, 23.412], [8.212, 2.754, 23.416], [4.709, 4.122, 21.943], [6.46, 5.242, 21.652], [8.21, 4.129, 21.946], [1.637, 3.465, 16.838], [8.779, 7.025, 16.353], [9.696, 4.618, 17.782], [1.212, 8.006, 23.413], [4.711, 9.376, 21.94], [5.371, 9.563, 19.64], [4.859, 6.651, 16.793], [1.212, 5.564, 23.47], [2.354, 1.728, 14.965], [6.454, 2.715, 21.465], [0.035, 0.594, 15.886], [6.989, 8.007, 12.87], [3.168, 8.405, 18.72], [4.236, 0.06, 14.546], [10.281, 8.27, 14.161], [8.698, 1.129, 14.494], [2.022, 9.49, 15.811], [6.085, 0.494, 17.598], [1.254, 0.0, 20.0], [4.325, 8.648, 16.211], [7.941, 4.73, 15.168], [1.409, 1.689, 16.51]]}, "notes_on_the_results": {"known_limit": "Where our DFT code holds a lanthanide's 4f shell in the core, it uses pslibrary's PAW files with an added f projector. That projector was set by agreement with VASP, so a repeat in VASP isn't wholly independent. "}, "run_times": ["melt and quench of 2 cells with the learned potential PET-MAD, 64 runs (155 atoms): 2,982 to 7,378 s each on 4 vCPUs (AMD EPYC, Intel Xeon).", "r²SCAN relaxation in our DFT code, 128 runs (155 atoms): 131 to 1,157 s each on 16 vCPUs (AMD EPYC, Intel Xeon).", "HSE06 single point in our DFT code, 4 runs (155 atoms): 582 to 663 s each on 16 vCPUs (AMD EPYC)."]}